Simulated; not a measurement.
{"formula": "W3Ru3Pt2", "space_group": "Pmmm", "property": "relaxed structure and formation energy", "method": {"name": "r²SCAN", "program": "dft", "known_error": "On alloys and other crystals with few anions or none in our tests, it missed measured formation enthalpies by 0.05 eV per atom and volumes by 1.5% on average. Its competing phases and elements may have used any of our builds. Put on one zero, their energies agreed within 0.13 meV per atom in nine of ten, but about one magnetic run in fifty ended in another state."}, "notes": ["A learned potential took the relaxation's first steps, and DFT finished it. No distortion of lower symmetry was looked for, except any that an order of spins or orbitals brings, so the crystal may be unstable against one.", "The values with spin–orbit coupling rest on a further run, with no atom moved. All the others leave it out.", "The hull is built from a list of measured and predicted phases of these elements, in the same method. Most of those were relaxed by a learned potential and then loosely by DFT, which in a few left the potential's cell as it was.", "In our tests the cohesive energies of 22 transition metals missed by 0.4 eV per atom on average, and a compound carries its elements' errors in proportion.", "The states at the Fermi level are averaged over about 0.1 eV.", "A label such as W1 counts that element's sites, in the structure's order.", "The formation energy is relative to bcc W, hcp Ru and fcc Pt.", "Our list of phases has no other structure of this formula, so none was compared."], "structure": {"cell": {"a": 3.902, "b": 3.913, "c": 7.683}, "sites": [["W", "1a", 0, 0, 0], ["W", "2s", 0.5, 0, 0.2553], ["Ru", "1c", 0, 0, 0.5], ["Ru", "1f", 0.5, 0.5, 0], ["Ru", "1h", 0.5, 0.5, 0.5], ["Pt", "2r", 0, 0.5, 0.2526]], "relaxed_in": "r²SCAN", "before_relaxation": {"source": "a calculated one from the Alexandria database", "space_group": "Pmmm", "cell": {"a": 3.931, "b": 3.943, "c": 7.735}, "sites": [["W", "1a", 0, 0, 0], ["W", "2s", 0.5, 0, 0.2551], ["Ru", "1c", 0, 0, 0.5], ["Ru", "1f", 0.5, 0.5, 0], ["Ru", "1h", 0.5, 0.5, 0.5], ["Pt", "2r", 0, 0.5, 0.2521]]}}, "values": {"formation_energy_eV_per_atom": -0.145, "energy_above_hull_meV_per_atom": 71, "cohesive_energy_eV_per_atom": 6.91, "band_gap_eV": 0.0, "states_at_fermi_level_per_eV_per_atom": 0.6, "unenhanced_sommerfeld_coefficient_mJ_per_K2_per_mol_of_atoms": 1.42, "density_g_per_cm3": 17.62, "volume_Å3_per_atom": 14.66, "magnetic_order": "none", "formation_energy_with_spin_orbit_eV_per_atom": -0.138, "band_gap_with_spin_orbit_eV": 0.0, "states_at_fermi_level_with_spin_orbit_per_eV_per_atom": 0.59, "dimensions_of_bonding": 3, "is_polar": false, "nearest_neighbours_Å": {"W–Ru": 2.71, "Ru–Pt": 2.72, "W–Pt": 2.76}, "neighbours": {"W1": "4 Pt at 2.76 Å, 4 Ru at 2.76 Å and 4 W at 2.77 Å [cuboctahedron]", "W2": "6 Ru (4 at 2.71 and 2 at 2.77 Å), 4 Pt at 2.76 Å and 2 W at 2.77 Å [cuboctahedron]", "Ru1": "4 W at 2.71 Å, 4 Pt at 2.73 Å and 4 Ru at 2.76 Å [cuboctahedron]", "Ru2": "4 Pt at 2.75 Å and 8 W (4 at 2.76 and 4 at 2.77 Å) [cuboctahedron]", "Ru3": "4 W at 2.71 Å, 4 Pt at 2.72 Å and 4 Ru at 2.76 Å [cuboctahedron]", "Pt": "6 Ru (2 at 2.72, 2 at 2.73 and 2 at 2.75 Å) and 6 W at 2.76 Å [cuboctahedron]"}, "shortest_distances_of_other_pairs_Å": {"Pt–Pt": 3.8}, "lowest_mixture_of_other_formulas": [{"formula": "WRu2Pt", "space_group": "Cmcm", "share_of_atoms": 0.75, "formation_energy_eV_per_atom": -0.245, "structure_is_from": "our own calculations"}, {"formula": "W", "share_of_atoms": 0.156}, {"formula": "WPt2", "space_group": "Immm", "share_of_atoms": 0.094, "formation_energy_eV_per_atom": -0.348, "structure_is_from": "the Materials Project"}], "energy_above_that_mixture_meV_per_atom": 71}, "notes_on_the_results": {"notes": ["No lower state came from starting with parallel or opposed spins. The first, coarse run had moments, which died in the relaxation."]}, "run_times": {"relaxation_and_ground_state": ["The learned potential PET-MAD, first guess at the structure, which DFT may not use (8 atoms): 9 s on 4 vCPUs (Intel Xeon).", "r²SCAN single point, 9 runs (8 atoms): from 10 s (294 k-points, light settings) to 21 s (294 k-points, spin-polarised, light settings) on 4 vCPUs, summing to 2.2 min.", "r²SCAN single point, 4 runs (16 atoms, spin-polarised, light settings): from 12 s to 35 s (both of those: 160 k-points) on 16 vCPUs, summing to 78 s.", "r²SCAN relaxation, 3 runs (8 atoms): from 9 s to 14 s (both of those: 320 k-points, spin-polarised, 5 steps) on 16 vCPUs (AMD EPYC), summing to 35 s.", "r²SCAN single point with band energies (8 atoms, 392 k-points, bands at 330 k-points): 9 s on 16 vCPUs (Intel Xeon).", "r²SCAN single point with density of states (8 atoms, 144 k-points, 1,152-point k-mesh for the density of states): 21 s on 4 vCPUs (Intel Xeon).", "r²SCAN+SOC single point with density of states (8 atoms, 144 k-points, 1,152-point k-mesh for the density of states): 34 s on 16 vCPUs (AMD EPYC).", "Together these used 52 vCPU-minutes."]}}